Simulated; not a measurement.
{"formula": "WMoS4", "space_group": "Amm2", "property": "point defect", "of": {"defect": "interstitial S"}, "method": {"name": "r²SCAN+rVV10 supercell at one k-point, searched from several starting structures in PBEsol, corrected for its size, and set against HSE06's band edges", "program": "VASP 6.6.1, with our DFT code for the band edges and the permittivity, and pydefect 0.10.1 for the correction", "known_error": "This sort of defect wasn't checked systematically, but donors' levels deeper than 0.1 eV were 0.4 eV from measured ones on average, and anion vacancies' 0.6 eV; formation energies were 0.5 eV off for Schottky and Frenkel pairs, nearly all in halides, and a like calculation of neutral oxygen vacancies was 0.8 eV off."}, "notes": ["Charges from 0 to −2 were calculated, in a supercell of 54 atoms whose images lie 9.5 Å apart. There, at one mean-value k-point, away from Γ, VASP relaxed ten defect structures with PBEsol, and then, with r²SCAN+rVV10, the best at each charge that the defect held. A relaxation stops, often at its first step in the second functional, once it is predicted to gain under 4 meV more in the first or 8 meV in the second, and that gain is counted. One that runs out of steps may have up to 50 meV left. The size correction (after Kumagai and Oba) uses a static permittivity of 5.3 to 14.0 by axis.", "Only its likeliest places were calculated, so a lower one may have been missed. Only the nearest neighbours are listed, so longer bonds may be left out.", "The remaining notes are on the crystal's structure and ground state.", "The gap in r²SCAN+rVV10 is typically 20 to 30% too narrow, by our tests."], "caution": "Some of these results are doubtful; see the notes after them.", "values": {"host_band_gap_eV": 1.53, "stable_charges": [0], "further_charges_may_be_stable": true, "transition_levels": [], "formation_energy_with_fermi_level_at_valence_band_top_eV": {"0": 2.92}, "formation_energy_with_fermi_level_in_mid_gap_eV": 2.92, "growth_for_these_energies": {"favours_the_defect": "most", "chemical_potentials_from_elements_at_0_K_eV": {"S": 0.0}, "in_equilibrium_with": ["elemental S"]}, "opposite_growth": {"chemical_potentials_from_elements_at_0_K_eV": {"S": -1.38}, "in_equilibrium_with": ["elemental W", "solid MoS₂ from the Materials Project"], "adds_to_formation_energy_eV": 1.38}}, "structure": {"cell": {"a": 3.179, "b": 12.642, "c": 5.488}, "sites": [["W", "2a", 0, 0, 0], ["Mo", "2b", 0.5, 0, 0.4978], ["S", "4d", 0, 0.1233, 0.3319], ["S", "4e", 0.5, 0.1231, 0.8329]], "relaxed_in": "r²SCAN+rVV10", "starting_structure": "a calculated one from the Open Quantum Materials Database"}, "ground_state": {"method": "r²SCAN+rVV10", "program": "our DFT code", "energy_above_hull_meV_per_atom": 3, "magnetic_order": "none"}, "notes_on_the_results": {"notes": ["Aligned by the mean electrostatic potential, HSE06's valence-band top lies 0.26 eV below r²SCAN+rVV10's, and its conduction-band bottom 0.14 eV above r²SCAN+rVV10's, whose gap is 1.13 eV with the supercell's settings. These values leave out spin–orbit coupling, which narrows the ground state's gap by 0.04 eV. Unless it is said below, a deep level stays put while those edges move, so its depth changes by that edge's shift.", "The defect is neutral at every Fermi level, with no level in the gap.", "At a charge of 0, it has 2 S at 2.00 to 2.23 Å.", "These energies put the crystal 3 meV per atom above its competing phases of other formulas, which is within the functional's error, so it is taken as level with them, which narrows the chemical potentials' range or fixes them.", "No run was made at a positive charge, since the search stops where PBEsol shows no level of the defect's own for more holes, so such a state isn't ruled out.", "With the Fermi level at the valence-band top, the formation energy is 7.43 eV at a charge of −2. By these runs that charge is never stable, and in a larger cell the defect may not keep it.", "The remaining notes are on the crystal's structure and ground state.", "The crystal's relaxation moved far from the starting structure."]}, "run_times": {"this_property": ["Our DFT code, r²SCAN single point, 2 runs (6 atoms): 4 s (105 k-points) and 7 s (324 k-points) on 4 vCPUs (AMD EPYC).", "Our DFT code, r²SCAN single point with band energies, 4 runs (6 atoms): from 5 s (105 k-points, bands at 39 k-points) to 9 s (243 k-points, bands at 4 k-points) on 4 vCPUs (AMD EPYC), summing to 31 s.", "Our DFT code, HSE06 single point with band energies (6 atoms, 150 k-points, bands at 4 k-points): 50 s on 16 vCPUs (AMD EPYC).", "Our DFT code, r²SCAN DFPT Γ-point phonons, permittivity and Born charges with their ground state (6 atoms, 168 k-points, further k-points of its own for the field's response): 18 s on 16 vCPUs (AMD EPYC).", "pydefect, finite-size charge corrections, 7 runs: 2 to 3 s each on 4 vCPUs (AMD EPYC), summing to 19 s.", "Its runs, timed or not, include those on the perfect crystal, and any on an element, but not those behind its hull of competing phases."]}}